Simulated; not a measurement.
{"formula": "La2NiTiO6", "space_group": "P2_1/c", "property": "vacancy", "of": {"defect": "Ni vacancy", "charge": 0}, "method": {"name": "r²SCAN+U (U = 2.4 eV on Ni and 1.4 eV on Ti) supercell, relaxed in a fixed cell", "program": "dft", "known_error": ""}, "notes": ["It is in an antiferromagnetic supercell of 80 atoms that repeats every 11.1 Å.", "With a U, the energy of elemental Ni has a shift that is fitted to measured formation enthalpies.", "In the compound the chemical potential of Ni is at most its element's, and wherever it is lower, the vacancy costs less by as much.", "Only the neutral defect was calculated, though in a crystal with a gap a charged one may cost less.", "The remaining notes are on the crystal's structure and ground state.", "In our tests on oxides of divalent Mn or Ni, the gap in r²SCAN with a U was mostly too narrow, by up to 1.8 eV.", "r²SCAN+U can choose the wrong magnetic order, or give one to a crystal that really has none."], "structure": {"cell": {"a": 5.552, "b": 5.588, "c": 9.622, "beta": 125.27}, "sites": [["La", "4e", 0.2422, 0.0353, 0.7492], ["Ni", "2a", 0, 0, 0], ["Ti", "2d", 0.5, 0, 0.5], ["O", "4e", 0.1808, 0.2066, 0.4596], ["O", "4e", 0.2521, 0.72, 0.4578], ["O", "4e", 0.3348, 0.0176, 0.2571]], "relaxed_in": "r²SCAN+U (U = 2.4 eV on Ni and 1.4 eV on Ti)", "starting_structure": "a calculated one from the Open Quantum Materials Database"}, "values": {"formation_energy_with_its_atom_put_in_its_element_eV": 4.26, "element_as": "Ni's fitted energy", "change_of_net_moment_muB": 0.0}, "ground_state": {"method": "r²SCAN+U", "program": "dft", "energy_above_hull_meV_per_atom": 0, "magnetic_order": "antiferromagnetic"}, "notes_on_the_results": {"notes": ["Relaxing moves the nearest atoms: 6 O by 0.11 Å outwards.", "The crystal's gap in r²SCAN+U is 3.50 eV, and the vacancy leaves 4.0 empty states in it, about 1.4 eV above the valence band.", "If Ni's charge in the crystal is +2, as was assumed, its vacancy leaves two holes. A U can hold them on single atoms, so relaxations were started with them on chosen atoms, and with none chosen. In the lowest, they go mainly to 1 Ni at 7.9 Å from the empty site. The moment within that atom's sphere is 0.0 μB, against 1.7 in the crystal. Of the three starts, two ended in that state. The start on 2 Ni at 5.6 Å ended with them partly on 1 Ni at 5.6 Å and 1 Ni at 7.9 Å, 0.23 eV higher, and with a net moment of 2.0 μB in the cell against the lowest's 0.0. No start put a lone hole on a single anion. Other placements may be lower.", "A learned potential (PET-OMat) gave DFT its first guess, and found no other low minimum by pushing the atoms around this vacancy. Two further starting structures for DFT had a new bond between two of the vacancy's anions. Those gave no clearly lower form. Also relaxed: the same site from a starting structure with bonded anions, 1.34 eV higher (its largest move is O's 1.00 Å and its shortest new contact is O–O at 1.48 Å); the same site from a starting structure with bonded anions, 1.39 eV higher (its largest move is O's 1.10 Å and its shortest new contact is O–O at 1.47 Å)."]}, "run_times": {"this_property": ["The learned potential PET-OMat, relaxations of a supercell with a vacancy (79 atoms, 1 defect position): 48 s on 16 vCPUs (AMD EPYC).", "r²SCAN+U relaxation in a fixed cell, 10 runs (6 k-points, spin-polarised): from 58 s (80 atoms, 5 steps) to 3.4 min (79 atoms, 15 steps) on 16 vCPUs, summing to 23 min.", "r²SCAN+U single point, 2 runs (40 atoms, spin-polarised): 69 s (12 k-points) and 1.7 min (32 k-points) on 4 vCPUs (Intel Xeon Platinum 8488C).", "r²SCAN+U single point (79 atoms, 16 k-points, spin-polarised): 80 s on 16 vCPUs (AMD EPYC).", "Together these used 6.9 vCPU-hours.", "Its runs, timed or not, include those on the perfect crystal, but not any shared ones behind its element's energy."]}}